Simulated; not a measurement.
{"formula": "HfNiRhSn", "space_group": "F-43m", "property": "plasma frequency and Fermi velocity", "method": {"name": "r²SCAN", "program": "The DFT code and BoltzTraP2 26.3.1", "known_error": "In our tests on 28 metals, its plasma frequencies missed the measured ones by 13% in the median and were mostly too high, most of all in the magnets Fe and FeSn, at 1.7 and 2.6 times the measured."}, "notes": ["BoltzTraP2 interpolated the bands from 120 irreducible k-points. The sums over the Fermi surface are at 300 K, without spin–orbit coupling. The plasma frequency is Drude's, unscreened. All electrons are taken to have one mean free path λ, which isn't calculated. Correlations that make electrons heavier are left out."], "values": {"plasma_frequency_eV": 3.81, "rms_fermi_velocity_1e5_m_per_s": 3.84, "resistivity_times_mean_free_path_1e-16_ohm_m2": 13.4}, "structure": {"cell": {"a": 6.36}, "sites": [["Hf", "4a", 0, 0, 0], ["Ni", "4c", 0.25, 0.25, 0.25], ["Rh", "4d", 0.75, 0.75, 0.75], ["Sn", "4b", 0.5, 0.5, 0.5]], "relaxed_in": "r²SCAN", "starting_structure": "a calculated one from the Open Quantum Materials Database"}, "ground_state": {"method": "r²SCAN", "program": "dft", "energy_above_hull_meV_per_atom": 90, "magnetic_order": "none"}, "notes_on_the_results": {"notes": ["On their own k-mesh, these sums have 0.61 states per eV and atom at the Fermi level."]}, "run_times": {"this_property": ["r²SCAN single point with band energies, 3 runs (4 atoms, 9×9×9 k-mesh): from 10 s (bands at 56 k-points) to 25 s (bands at 320 k-points) on 4 vCPUs (AMD EPYC), summing to 45 s.", "BoltzTraP2, band interpolation and Boltzmann transport, 2 runs (4 atoms, 4 bands): 5 s (56 irreducible k-points) and 6 s (120 irreducible k-points) on 4 vCPUs (AMD EPYC).", "Together these used 3.7 vCPU-minutes."]}}